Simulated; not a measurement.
{"formula": "C2H12N6O8S2Zn", "space_group": "I-42d", "property": "Bader charges", "method": {"name": "r²SCAN+rVV10, with Bader's analysis of the density", "program": "our DFT code", "known_error": "In our tests on over 100 crystals, our DFT code's and VASP's mean charges of an element differed by 0.01 e in the median, and by about 0.3 e at most, in perchlorates, where our DFT code's match a calculation with all the electrons."}, "notes": ["A Bader charge is not an oxidation state: in a salt it's usually smaller, and in an alloy it also counts how the atoms share the space.", "Our own script averages the atoms' charges, and gives any maximum of the density on a bond between two like atoms of a non-metal or metalloid to those atoms.", "The remaining notes are on the crystal's structure and ground state.", "The gap in r²SCAN+rVV10 is typically 20 to 30% too narrow, by our tests."], "structure": {"cell": {"a": 9.433, "c": 14.039}, "sites": [["Zn", "4a", 0, 0, 0], ["C", "8d", 0.4871, 0.25, 0.125], ["O", "16e", 0.076, 0.6671, 0.1883], ["O", "16e", 0.1101, 0.1525, 0.1808], ["N", "8d", 0.628, 0.25, 0.125], ["N", "16e", 0.0829, 0.1781, 0.6916], ["H", "16e", 0.0285, 0.1356, 0.7467], ["H", "16e", 0.1897, 0.1802, 0.6937], ["H", "16e", 0.1821, 0.696, 0.5748], ["S", "8d", 0.0226, 0.25, 0.125]], "relaxed_in": "r²SCAN+rVV10", "starting_structure": "a calculated one from the Materials Project"}, "values": {"mean_charges_e": {"Zn": 1.41, "C": 1.87, "O": -1.41, "N": -1.31, "H": 0.49, "S": 4.06}, "mean_basin_volumes_Å3": {"Zn": 10.3, "C": 4.5, "O": 16.0, "N": 17.3, "H": 2.8, "S": 3.5}}, "ground_state": {"method": "r²SCAN+rVV10", "program": "our DFT code", "energy_above_hull_meV_per_atom": 42, "magnetic_order": "none"}, "notes_on_the_results": {"notes": ["The basins leave out 7% of the cell, where the density is under 0.001 electrons per bohr³."]}, "run_times": {"this_property": ["Our DFT code, r²SCAN+rVV10 single point with Bader charges (62 atoms, 75 k-points): 39 s on 16 vCPUs (AMD EPYC)."]}}